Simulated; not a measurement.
{"formula": "KCoF3", "space_group": "Pm-3m", "property": "the elastic constants, and the bulk, shear and Young's moduli, in a hybrid", "method": {"name": "small strains in a hybrid, starting from the crystal as relaxed in PBE0", "program": "dft", "run_in": "PBE0", "as_run": ["There are no reliable elastic constants in PBE0. A cell loses over half of its gap, as it does where the electrons end in another state."], "in_general": "The crystal is strained slightly along each independent direction, in the hybrid that relaxed it and its own magnetic order. Each cell's atoms are relaxed on a coarse k-mesh, and r²SCAN's change of stress on a fine one corrects for that, except in a magnetic or correlated insulator, or where a strain nearly closes r²SCAN's gap. The moduli are Hill's means at 0 K. The DFT code relaxes the crystal and each strained cell's atoms, and gives the stresses. Our own scripts combine them and fit the constants."}, "caution": "Some of these results are doubtful; see the notes after them.", "structure": {"cell": {"a": 4.083}, "sites": [["K", "1a", 0, 0, 0], ["Co", "1b", 0.5, 0.5, 0.5], ["F", "3c", 0, 0.5, 0.5]], "relaxed_in": "PBE0", "starting_structure": "a measured one from the Crystallography Open Database"}, "values": {"bulk_modulus_in_GPa": null, "shear_modulus_in_GPa": null, "Young's_modulus_in_GPa": null}, "notes_on_the_results": {"notes": ["There are no reliable elastic constants in PBE0. A cell loses over half of its gap, as it does where the electrons end in another state.", "A linear fit to the stresses all the same gives, in GPa, C₁₁ = 146, C₁₂ = 42.4, C₄₄ = 37.5 (atoms relaxed under strains of about 1%, averaged over magnetic domains). Hill's mean of those gives a bulk modulus of 76.9 GPa and a shear modulus of 42.7 GPa. These numbers may be far off, and don't count as results."]}, "run_times": {"this_calculation": ["PBE0 relaxation in a fixed cell for the elastic constants, 5 runs (10 atoms, 108 k-points, spin-polarised): from 2.7 min (1 step) to 6.8 min (5 steps) on 16 vCPUs, summing to 21 min."]}}